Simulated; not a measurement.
{"formula": "Y11Rh4In9", "space_group": "Cmmm", "property": "Bader charges", "method": {"name": "r²SCAN, with Bader's analysis of the density", "program": "our DFT code", "known_error": "In our tests on over 100 crystals, our DFT code's and VASP's mean charges of an element differed by 0.01 e in the median, and by about 0.3 e at most, in perchlorates, where our DFT code's match a calculation with all the electrons."}, "notes": ["Sites are numbered by element in the order of the structure's list, and are given only where an element's atoms differ by 0.05 e or more.", "A Bader charge is not an oxidation state: in a salt it's usually smaller, and in an alloy it also counts how the atoms share the space.", "Our own script averages the atoms' charges, and gives any maximum of the density on a bond between two like atoms of a non-metal or metalloid to those atoms.", "Electrons between the atoms, as in an electride, count as an atom's unless the density has a maximum there."], "structure": {"cell": {"a": 14.555, "b": 21.781, "c": 3.676}, "sites": [["Y", "2a", 0, 0, 0], ["Y", "4g", 0.3119, 0, 0], ["Y", "4i", 0, 0.1624, 0], ["Y", "4i", 0, 0.3749, 0], ["Y", "8p", 0.2464, 0.1689, 0], ["Rh", "8q", 0.154, 0.3982, 0.5], ["In", "2c", 0.5, 0, 0.5], ["In", "8q", 0.1042, 0.2643, 0.5], ["In", "8q", 0.1475, 0.0706, 0.5]], "relaxed_in": "r²SCAN", "starting_structure": "a calculated one from the Alexandria database"}, "values": {"mean_charges_e": {"Y": 1.53, "Rh": -1.73, "In": -1.1}, "charges_of_unlike_sites_e": {"Y1": 1.43, "Y2": 1.63, "Y3": 1.41, "Y4": 1.64, "Y5": 1.5, "In1": -0.8, "In2": -1.14, "In3": -1.13}, "mean_basin_volumes_Å3": {"Y": 17.2, "Rh": 26.2, "In": 32.1}}, "ground_state": {"method": "r²SCAN", "program": "our DFT code", "energy_above_hull_meV_per_atom": 0, "magnetic_order": "none"}, "run_times": {"this_property": ["Our DFT code, r²SCAN single point with Bader charges (24 atoms, 168 k-points): 47 s on 16 vCPUs (Intel Xeon)."]}}